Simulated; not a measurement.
{"formula": "Sr6P2NCl3", "space_group": "C2/m", "property": "orbital make-up of the electronic states", "method": {"name": "r²SCAN+rVV10, with Löwdin's projections of the states", "program": "our DFT code", "known_error": "In our tests on 61 crystals, our DFT code and VASP agreed within 0.05 eV on a centre and 1 point on a share nine times in ten, but another choice of orbitals often changes a share by 10 to 60% of itself, and typically moves a centre by 0.1 eV, or by 0.3 for an early metal's d and 0.7 for a metal's p."}, "notes": ["Our DFT code projects the states on free atoms' orbitals, made orthogonal by Löwdin's method, and our own script averages over energy, so counts and shares are approximate.", "A shell's centre is the mean energy of the middle 80% of its filled states, over all its element's atoms, and its marks are the means around their 10% and 90% points. Its count includes its share of the bonds, so a formally empty shell has one too.", "What a shell has below the lowest energy that is counted, as in the 2s bands of N, O and F, is left out, so its count can be short.", "Energies are from the valence-band top, and states are counted down to −12 eV. A shell may have gaps between its marks, so its centre is a mean and needn't be a level. Weight in a distant band can pull a mark far out, and the centre too.", "The shares of the highest filled and the lowest empty state are means over any states that are degenerate with them. Those within 0.3 eV can differ, since a flatter band nearby can outweigh that state.", "The rest of the states lies in shells that aren't named, such as most elements' outer s, or in no orbital, as between the atoms. Most metals' empty p shells aren't projected on, so their neighbours' counts and shares take in part of that weight.", "The empty d shell of Sr is projected on for the shares, and not for the counts.", "The d shell of Sr is wide enough to take in part of the neighbours' states, so its weight in the filled states can be too high.", "The remaining notes are on the crystal's structure and ground state.", "The gap in r²SCAN+rVV10 is typically 20 to 30% too narrow, by our tests."], "structure": {"cell": {"a": 7.338, "b": 12.723, "c": 7.444, "beta": 109.15}, "sites": [["Sr", "4i", 0.235, 0, 0.7942], ["Sr", "8j", 0.222, 0.1521, 0.21], ["P", "4g", 0, 0.3326, 0], ["N", "2a", 0, 0, 0], ["Cl", "2d", 0, 0.5, 0.5], ["Cl", "4h", 0, 0.1626, 0.5]], "relaxed_in": "r²SCAN+rVV10", "starting_structure": "a calculated one from the Alexandria database"}, "values": {"filled_shells": {"P 3p": {"electrons_per_atom": 5.0, "centre_eV": -0.6, "lower_mark_eV": -1.2, "upper_mark_eV": -0.1}, "N 2p": {"electrons_per_atom": 4.9, "centre_eV": -0.61, "lower_mark_eV": -1.1, "upper_mark_eV": -0.3}, "Cl 3p": {"electrons_per_atom": 5.8, "centre_eV": -5.02, "lower_mark_eV": -5.4, "upper_mark_eV": -4.7}}, "shares_within_0.3_eV_of_the_valence_band_top_percent": {"P 3p": 58, "Sr 4d": 24, "N 2p": 14, "Cl 3p": 1, "the rest": 3}, "shares_within_0.3_eV_of_the_conduction_band_bottom_percent": {"Sr 4d": 94, "Cl 3p": 1, "P 3p": 1, "the rest": 4}, "shares_of_the_highest_filled_state_percent": {"P 3p": 73, "Sr 4d": 25, "Cl 3p": 1, "the rest": 2}, "shares_of_the_lowest_empty_state_percent": {"Sr 4d": 96, "the rest": 4}}, "ground_state": {"method": "r²SCAN+rVV10", "program": "our DFT code", "energy_above_hull_meV_per_atom": 38, "magnetic_order": "none"}, "run_times": {"this_property": ["Our DFT code, r²SCAN+rVV10 single point with density of states, 2 runs (12 atoms, 4×4×4 k-mesh, 648-point k-mesh for the density of states): 46 to 47 s each on 16 vCPUs (Intel Xeon).", "Of these, the runs added for the analysis of the shells (methods run: r²SCAN+rVV10) used 12 vCPU-minutes.", "Of these, the runs added for the analysis of the band edges (methods run: r²SCAN+rVV10) used 13 vCPU-minutes.", "A calculation may also rest on runs that weren't added for it."]}}